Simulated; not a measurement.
{"formula": "C10H18Cl2CoN6", "space_group": "P-1", "property": "band gap", "method": {"name": "HSE06, without phonons or spin–orbit coupling", "program": "dft", "known_error": "In our tests on 44 magnetic insulators of 3d metals, HSE06 missed the measured gap, mostly an edge of absorption, by 0.7 eV on average, and was usually too wide."}, "notes": ["Excitations within a partly filled d shell can absorb light far below this gap.", "Coordinates of k are in the reciprocal axes of the conventional cell.", "The remaining notes are on the crystal's structure and ground state.", "r²SCAN+rVV10 can choose the wrong magnetic order, or give one to a crystal that really has none."], "values": {"band_gap_eV": 3.92, "gap_type": "direct", "valence_top_at": "zone-boundary point k = (0.5, 0, −0.5)", "conduction_bottom_at": "zone-boundary point k = (0.5, 0, −0.5)", "least_direct_gap_eV": 3.92}, "structure": {"cell": {"a": 9.063, "b": 8.938, "c": 9.884, "alpha": 93.9, "beta": 105.96, "gamma": 108.68}, "sites": [["Co", "2i", 0.1436, 0.2677, 0.3418], ["C", "2i", 0.0436, 0.9367, 0.1595], ["C", "2i", 0.1197, 0.7739, 0.4507], ["C", "2i", 0.1281, 0.8415, 0.1237], ["C", "2i", 0.1359, 0.1067, 0.8694], ["C", "2i", 0.1614, 0.7201, 0.5903], ["C", "2i", 0.2794, 0.6322, 0.7821], ["C", "2i", 0.2941, 0.9349, 0.1761], ["C", "2i", 0.2915, 0.6681, 0.6501], ["C", "2i", 0.3843, 0.5723, 0.891], ["C", "2i", 0.4419, 0.9003, 0.1695], ["N", "2i", 0.0611, 0.6819, 0.0503], ["N", "2i", 0.0733, 0.7146, 0.6812], ["N", "2i", 0.1527, 0.0804, 0.2309], ["N", "2i", 0.1462, 0.6598, 0.7957], ["N", "2i", 0.3031, 0.0767, 0.2401], ["N", "2i", 0.4197, 0.6649, 0.5974], ["H", "2i", 0.023, 0.6772, 0.3688], ["H", "2i", 0.0634, 0.3575, 0.9852], ["H", "2i", 0.0981, 0.6073, 0.1145], ["H", "2i", 0.1094, 0.6605, 0.8869], ["H", "2i", 0.1662, 0, 0.8511], ["H", "2i", 0.2274, 0.8125, 0.4148], ["H", "2i", 0.1792, 0.1873, 0.7988], ["H", "2i", 0.0768, 0.8742, 0.4581], ["H", "2i", 0.2026, 0.166, 0.9801], ["H", "2i", 0.3414, 0.5546, 0.9836], ["H", "2i", 0.4079, 0.1731, 0.3035], ["H", "2i", 0.3867, 0.4588, 0.8446], ["H", "2i", 0.3904, 0.6615, 0.4901], ["H", "2i", 0.452, 0.7976, 0.2203], ["H", "2i", 0.4491, 0.5658, 0.617], ["H", "2i", 0.437, 0.8725, 0.0584], ["H", "2i", 0.4466, -0.0032, 0.7767], ["H", "2i", 0.5113, 0.656, 0.928], ["Cl", "2i", 0.2699, 0.4788, 0.2468], ["Cl", "2i", 0.2783, 0.261, 0.5653]], "relaxed_in": "r²SCAN+rVV10", "starting_structure": "a measured one from the Crystallography Open Database"}, "ground_state": {"method": "r²SCAN+rVV10", "program": "dft", "energy_above_hull_meV_per_atom": 156, "band_gap_eV": 1.99, "magnetic_order": "antiferromagnetic"}, "notes_on_the_results": {"notes": ["The conduction bands are as low at the zone-boundary point k = (−0.5, 0.5, 0.5), to within 0.01 eV.", "The remaining notes are on the crystal's structure and ground state.", "Its volume ends 6% smaller than in the measured structure from which it began. The calculation leaves out thermal and zero-point expansion."]}, "run_times": {"this_property": ["HSE06 single point with band energies (74 atoms, 12 k-points, bands at 8 k-points, spin-polarised): 2.0 min on 32 vCPUs (AMD EPYC)."]}}